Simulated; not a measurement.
{"formula": "ZnSiN2", "space_group": "Pna2_1", "property": "an insulator's quasiparticle gap, as photoemission measures it", "method": {"name": "a repeat of G₀W₀, starting from the crystal as relaxed in r²SCAN", "program": "VASP 6.6.1", "settings": {"start": "r²SCAN"}, "as_run": ["G₀W₀ was repeated only on a coarser k-mesh and with the smaller bases, with no estimate of the repeat's own error. The corrections for finer meshes and for the largest basis are our DFT code's in both results, and are unchecked."], "by_quantity": ["band gap, least direct gap: G₀W₀ from r²SCAN"], "the_first_calculation_in_general": "One step of many-body perturbation theory corrects a starting functional's band edges for screened exchange and correlation. Excitons, phonons and spin–orbit coupling, which usually lower absorption edges, are left out. Started from r²SCAN it averaged 0.1 eV above 24 simple solids' measured gaps, and started from HSE06 0.3, scattering by 0.2. From r²SCAN, shallow filled d levels left gaps too narrow, by 1.4 eV in CuCl and 0.5 in ZnO, probably partly because our basis is incomplete. Our DFT code calculates the quasiparticle levels. Our own scripts extrapolate them in plane waves and k-points, interpolate the corrections onto the crystal's denser bands, and for heavy atoms may estimate spin–orbit coupling from its effect in r²SCAN.", "caveats": ["Those differ slightly, which adds to the error of any difference between the runs, and can by itself fail a check."]}, "notes": ["VASP repeated G₀W₀ from r²SCAN on the ground state's structure, with its own PAW files, on 16 k-points. VASP also repeated the runs that extrapolate the basis, up to a cutoff of 165 eV in the screening, on a coarse mesh. The corrections for finer meshes and higher cutoffs are our DFT code's."], "caution": "Some of these results are doubtful; see the notes after them.", "structure": {"cell": {"a": 5.235, "b": 6.254, "c": 5.022}, "sites": [["Zn", "4a", 0.0836, 0.1245, 0], ["Si", "4a", 0.0727, 0.6251, 0.001], ["N", "4a", 0.0555, 0.5988, 0.3469], ["N", "4a", 0.1077, 0.1519, 0.4055]], "relaxed_in": "r²SCAN", "starting_structure": "a calculated one from the Materials Project"}, "values": {"band_gap_by_G₀W₀_from_r²SCAN_in_eV": 5.25, "least_direct_gap_by_G₀W₀_from_r²SCAN_in_eV": 5.59, "excess_of_the_least_direct_gap_over_the_band_gap_by_G₀W₀_from_r²SCAN_in_eV": 0.34}, "notes_on_the_results": {"notes": ["Band gap by G₀W₀: 5.25 eV with VASP's runs in place of those of our DFT code, against 5.23 from our DFT code alone. The least direct gap is 5.59 eV, against 5.55.", "G₀W₀ was repeated only on a coarser k-mesh and with the smaller bases, with no estimate of the repeat's own error. The corrections for finer meshes and for the largest basis are our DFT code's in both results, and are unchecked."]}, "run_times": {"this_calculation": ["VASP, G₀W₀@r²SCAN quasiparticle energies with their ground state, 4 runs (16 atoms): from 4.0 min (4 k-points, 448 bands, 100 eV screening cutoff) to 19 min (16 k-points, 448 bands, 100 eV screening cutoff) on 16 vCPUs, summing to 39 min."]}}